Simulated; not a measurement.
{"formula": "TaO2", "space_group": "I4_1/a", "property": "elastic stiffness", "method": {"name": "r²SCAN, from the stresses under strains of about 1% with the atoms relaxed, at 0 K", "program": "dft", "known_error": "In our tests of r²SCAN on semiconductors and insulators without moments, the bulk modulus was typically 6% from the measured one (167 crystals), and the shear modulus 4%, mostly too high (57)."}, "notes": ["The constants are the independent ones, in Voigt's notation, with x along a and y in the plane of a and b.", "The first three moduli are a polycrystal's, as Hill's means of Reuss's and Voigt's bounds, and they give the sound speeds and the Debye temperature. The hydrostatic bulk modulus is a single crystal's, in the limit of zero pressure. The minimum conductivity is Cahill's estimate of what vibrations alone would carry in the same solid fully disordered, at high temperature, and isn't the crystal's.", "An elastically stable crystal can still have unstable vibrations.", "The values leave out spin–orbit coupling."], "structure": {"origin_choice": 2, "cell": {"a": 13.748, "c": 5.946}, "sites": [["Ta", "16f", 0.1152, 0.1244, 0.4745], ["Ta", "16f", 0.1252, 0.3834, 0.2236], ["O", "16f", 0.0121, 0.3742, 0.9901], ["O", "16f", 0.0263, 0.3756, 0.503], ["O", "16f", 0.1249, 0.0246, 0.7488], ["O", "16f", 0.125, 0.012, 0.2574]], "relaxed_in": "r²SCAN", "starting_structure": "a calculated one from the Open Quantum Materials Database"}, "values": {"bulk_modulus_GPa": 264, "shear_modulus_GPa": 102, "young_modulus_GPa": 272, "poisson_ratio": 0.33, "elastically_stable": true, "elastic_constants_GPa": {"C11": 452, "C12": 112, "C13": 205, "C33": 442, "C44": 103, "C66": 59.7, "C16": -0.4}, "density_g_per_cm3": 10.1, "hydrostatic_bulk_modulus_GPa": 263, "bulk_modulus_bounds_GPa": [263, 265], "shear_modulus_bounds_GPa": [96.7, 108], "universal_anisotropy_index": 0.59, "bulk_over_shear_modulus": 2.58, "young_moduli_along_x_y_z_GPa": [356, 356, 293], "linear_compressibilities_along_x_y_z_per_TPa": [1.43, 1.43, 0.93], "longitudinal_sound_speed_km_per_s": 6.31, "transverse_sound_speed_km_per_s": 3.19, "mean_sound_speed_km_per_s": 3.57, "debye_temperature_K": 469, "minimum_lattice_thermal_conductivity_W_per_m_K": 1.4}, "measured": ["Measured on TaO2 (tetragonal, rutile-related): density 10.4 g/cm³.", "Measured on TaO2 (tetragonal, P42/mnm): density 10 g/cm³ (298 K)."], "ground_state": {"method": "r²SCAN", "program": "dft", "energy_above_hull_meV_per_atom": 44, "magnetic_order": "none"}, "notes_on_the_results": {"notes": ["The remaining notes are on the crystal's structure and ground state.", "At its size, the gap in r²SCAN is typically 20 to 40% too narrow, by our tests, and can be under half the real one."]}, "run_times": {"this_property": ["r²SCAN relaxation in a fixed cell for the elastic constants, 5 runs (48 atoms, 160 k-points): from 76 s (5 steps) to 4.4 min (7 steps) on 16 vCPUs (AMD EPYC), summing to 16 min.", "r²SCAN single point for the elastic constants (48 atoms, 160 k-points): 23 s on 16 vCPUs (AMD EPYC).", "Together these used 4.4 vCPU-hours."]}}